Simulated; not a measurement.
{"formula": "YCoC2", "space_group": "Amm2", "property": "electric field gradients and quadrupole couplings", "method": {"name": "r²SCAN", "program": "dft", "known_error": "In our tests on 74 crystals, 83 quadrupole couplings of various elements lay typically 10% from the measured ones, and within 25% four times in five, though small ones can be far off."}, "notes": ["The gradients are for atoms at rest. Vzz is the tensor's principal value of largest size. A coupling is the size of eQVzz/h, for the isotope's tabulated quadrupole moment Q (Stone, IAEA, INDC(NDS)-0833, 2021).", "The remaining notes are on the crystal's structure and ground state.", "The crystal lies 5 meV per atom above another structure of this formula, one built by analogy with a form of SmCoC₂, in space group Cc.", "r²SCAN puts the magnetic metals Cr, Fe and Co too low in energy beside many of their compounds, so one that has been made can seem unstable, most of all where that element is among its competing phases."], "caution": "Some of these results are doubtful; see the notes after them.", "structure": {"cell": {"a": 3.582, "b": 4.473, "c": 5.958}, "sites": [["Y", "2a", 0, 0, 0], ["Co", "2b", 0.5, 0, 0.3847], ["C", "4e", 0.5, 0.1538, 0.6932]], "relaxed_in": "r²SCAN", "starting_structure": "a calculated one from the Materials Project"}, "values": {"sites": {"Y": {"Vzz_1e21_V_per_m2": 1.83, "asymmetry": 0.99}, "Co": {"Vzz_1e21_V_per_m2": 8.63, "asymmetry": 0.23, "Vzz_axis": "along a", "isotope": "59Co", "quadrupole_coupling_size_MHz": 87.6, "highest_NQR_line_MHz": 18.7}, "C": {"Vzz_1e21_V_per_m2": -2.79, "asymmetry": 0.94}}}, "ground_state": {"method": "r²SCAN", "program": "dft", "energy_above_hull_meV_per_atom": 5, "magnetic_order": "none"}, "notes_on_the_results": {"notes": ["By Löwdin's projections, Co's d orbitals hold 7.84 electrons, and dxy + dx²−y² − (dxz + dyz)/2 − dz² is −0.28, with z along the axis of Vzz. These counts move charge from anions to cations, so they compare only between sites with like neighbours, and to about 0.03 electron. A positive imbalance makes Vzz more positive, but uneven p orbitals, which aren't counted, often outweigh it.", "At Y and C, a coarser mesh of k-points may change the gradient by up to a quarter, or by 0.04 × 10²¹ V/m² where it is small.", "Where the asymmetry is near 1, Vzz's sign and axis say little."]}, "run_times": {"this_property": ["r²SCAN single point with electric field gradients, 2 runs (4 atoms): 15 s (8,424 k-points) and 54 s (21,250 k-points) on 16 vCPUs.", "r²SCAN single point (4 atoms, 4,500 k-points): 22 s on 4 vCPUs (AMD EPYC).", "Together these used 20 vCPU-minutes."]}}